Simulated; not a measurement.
{"formula": "Sr2B2O5", "space_group": "Immm", "property": "relaxed structure and formation energy", "method": {"name": "r²SCAN", "program": "dft", "known_error": "On oxides and halides in our tests, it missed measured formation enthalpies by 0.07 eV per atom and volumes by 1% on average. Its competing phases and elements may have used any of our builds. Put on one zero, their energies agreed within 0.13 meV per atom in nine of ten, but about one magnetic run in fifty ended in another state."}, "notes": ["A learned potential took the relaxation's first steps, and DFT finished it. No distortion of lower symmetry was looked for, except any that an order of spins or orbitals brings, so the crystal may be unstable against one.", "The hull is built from a list of measured and predicted phases of these elements, in the same method. Most of those were relaxed by a learned potential and then loosely by DFT, which in a few left the potential's cell as it was.", "A label such as O1 counts that element's sites, in the structure's order.", "The formation energy is relative to fcc Sr (ferromagnetic in r²SCAN, unlike the real metal; the moments lower that metal by about 8 meV per Sr atom), α-rhombohedral B and O₂ molecules.", "The gap in r²SCAN is typically 20 to 30% too narrow, by our tests."], "values": {"formation_energy_eV_per_atom": -2.938, "energy_above_hull_meV_per_atom": 91, "cohesive_energy_eV_per_atom": 6.29, "band_gap_eV": 3.62, "gap_is_direct": true, "least_direct_gap_eV": 3.62, "density_g_per_cm3": 3.25, "volume_Å3_per_atom": 15.72, "magnetic_order": "none", "dimensions_of_bonding": 3, "is_polar": false, "nearest_neighbours_Å": {"B–O": 1.37, "Sr–O": 2.5}, "neighbours": {"Sr": "6 O (4 at 2.50 and 2 at 2.56 Å) [distorted SrO₆ trigonal prism]", "B": "3 O (2 at 1.37 and 1 at 1.38 Å)", "O1": "2 B at 1.38 Å (180° apart)", "O2": "1 B at 1.37 Å and 3 Sr (2 at 2.50 and 1 at 2.56 Å)"}, "shortest_distances_of_other_pairs_Å": {"Sr–Sr": 3.77}, "lowest_mixture_of_other_formulas": [{"formula": "Sr3(BO3)2", "space_group": "R-3c", "share_of_atoms": 0.611, "formation_energy_eV_per_atom": -3.097, "structure_is_from": "the Materials Project"}, {"formula": "SrB2O4", "space_group": "P2_1/c", "share_of_atoms": 0.389, "formation_energy_eV_per_atom": -2.923, "structure_is_by_analogy": true}], "energy_above_that_mixture_meV_per_atom": 91}, "measured": ["Measured on Sr2B2O5 (P21/c): volume 13.58 Å³/atom (diffraction).", "Measured on Sr2B2O5 (P21/c): volume 13.66 Å³/atom (295 K, diffraction)."], "structure": {"cell": {"a": 3.771, "b": 5.58, "c": 13.446}, "sites": [["Sr", "4i", 0, 0, 0.3227], ["B", "4i", 0, 0, 0.1026], ["O", "2a", 0, 0, 0], ["O", "8l", 0, 0.2126, 0.1538]], "relaxed_in": "r²SCAN", "before_relaxation": {"source": "a calculated one from the Alexandria database", "space_group": "Immm", "cell": {"a": 3.813, "b": 5.611, "c": 13.565}, "sites": [["Sr", "4i", 0, 0, 0.3225], ["B", "4i", 0, 0, 0.1022], ["O", "2a", 0, 0, 0], ["O", "8l", 0, 0.213, 0.1535]]}}, "notes_on_the_results": {"notes": ["Through its 6 O, Sr shares edges with 6 Sr and 1 B, and corners with 4 B. Through its 3 O, B shares an edge with 1 Sr, and corners with 4 Sr and 1 B (B–O–B 180°).", "Another structure of this formula, a measured one (COD 1510800) in space group P2_1/c, lies 88 meV per atom below the crystal. That structure has a formation energy of −3.026 eV per atom and 13.7 Å³ per atom, and is listed with 36 atoms in its primitive cell. On its own mesh of k-points, that structure's gap is 5.0 eV in r²SCAN.", "The SrB₂O₄ in the mixture lies 7 meV per atom below a measured form, which is in space group Pbcn (COD 2004652).", "No moments survive from a start with parallel spins.", "The band gap is direct, at Γ."]}, "run_times": {"relaxation_and_ground_state": ["The learned potential PET-MAD, first guess at the structure, which DFT may not use (9 atoms): 12 s on 4 vCPUs (AMD EPYC).", "r²SCAN single point, 2 runs (9 atoms): 11 s (64 k-points, spin-polarised) and 12 s (320 k-points) on 4 vCPUs (Intel Xeon).", "r²SCAN relaxation (9 atoms, 64 k-points, 6 steps): 10 s on 4 vCPUs (Intel Xeon).", "r²SCAN single point with band energies, 2 runs (9 atoms, 64 k-points): 6 s (bands at 10 k-points) and 12 s (bands at 96 k-points) on 4 vCPUs (Intel Xeon).", "Together these used 4.2 vCPU-minutes."]}}